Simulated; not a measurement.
{"formula": "Ba2LaBiO6", "space_group": "P2_1/c", "property": "refractive index and optical absorption", "method": {"name": "r²SCAN by independent particles, moved to HSE06's gap, without excitons, local fields, phonons or spin–orbit coupling", "program": "dft", "known_error": "In our tests on 54 crystals with direct gaps over 1.2 eV, it missed the refractive index measured below the gap by 3% on average, while Abbe numbers were about a quarter too high, and absorption near the edge was often only half the measured."}, "notes": ["If p, d or f levels of Bi form a band edge, spin–orbit coupling mixes them, which can brighten a weak or forbidden transition, though not one that parity forbids. r²SCAN misplaces the f levels of La, so the transitions from or to them are unreliable.", "The onsets share the error of HSE06's gap. In our tests on 150 semiconductors to which it gave 1 to 4 eV, HSE06 missed the measured gap by 0.3 eV on average, and was up to about 1 eV too narrow in ionic ones.", "The remaining notes are on the crystal's structure and ground state.", "The gap in r²SCAN is typically 20 to 30% too narrow, by our tests."], "values": {"refractive_index_at_long_wavelengths": 2.03, "electronic_permittivity": 4.13, "refractive_index_at_589_nm": 2.09, "refractive_index_at_589_nm_by_polarisation": {"nearly perpendicular to the ab plane": 2.08, "along b": 2.08, "at 9° from a": 2.1}, "birefringence_at_long_wavelengths": 0.017, "birefringence_at_589_nm": 0.018, "abbe_number": 24, "onset_of_direct_absorption_at_1_per_μm_eV": 3.99, "onset_above_band_gap_eV": 0.46, "onset_of_direct_absorption_at_10_per_μm_eV": 4.3, "direct_absorption_at_589_nm_per_μm": 0, "efficiency_of_an_ideal_solar_cell_0.5_μm_thick_by_direct_absorption_percent": 0.0}, "structure": {"cell": {"a": 6.24, "b": 6.22, "c": 10.739, "beta": 125.11}, "sites": [["Ba", "4e", 0.2582, 0.0198, 0.7514], ["La", "2a", 0, 0, 0], ["Bi", "2d", 0.5, 0, 0.5], ["O", "4e", 0.1924, 0.0138, 0.2655], ["O", "4e", 0.2808, 0.7128, 0.039], ["O", "4e", 0.3314, 0.2379, 0.0401]], "relaxed_in": "r²SCAN", "starting_structure": "a calculated one from the Alexandria database"}, "ground_state": {"method": "r²SCAN", "program": "dft", "energy_above_hull_meV_per_atom": 0, "magnetic_order": "none"}, "notes_on_the_results": {"notes": ["Every transition is moved up by 1.02 eV, which makes the least direct gap 3.76 eV, as in HSE06. The band gap in HSE06 is 3.54 eV, and without phonons nothing is absorbed between the two.", "The transition across r²SCAN's least direct gap, at Γ, is forbidden or nearly so: its Kane energy 2|p|²/m is under 0.01 eV. The first transition at that point whose mean Kane energy is 1 eV or more lies 0.88 eV higher.", "The polarisations' onsets lie close together: their spread, from where one reaches 1 per μm to where all do, is 0.02 eV.", "Up to 11 eV, the mean ε₂, smoothed by 0.1 eV, has peaks of 4.1 at 4.8 eV, 0.42 at 6.3 eV and 7.9 at 7.9 eV.", "Spin–orbit coupling, which is left out, narrows the band gap by 0.06 eV, but hardly changes the least direct one."]}, "run_times": {"this_property": ["HSE06 single point with band energies (20 atoms, 36 k-points, bands at 9 k-points): 33 s on 16 vCPUs (AMD EPYC).", "r²SCAN single point with independent-particle optics (20 atoms, 60 k-points, 30-point k-mesh for the optics, 195 bands, k·p interpolation between the k-points): 94 s on 4 vCPUs (AMD EPYC).", "r²SCAN single point with independent-particle optics (20 atoms, 60 k-points, 1 k-point for the optics, 78 empty bands): 41 s on 4 vCPUs (AMD EPYC).", "Together these used 18 vCPU-minutes."]}}